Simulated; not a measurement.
{"formula": "Mg2TiPd3", "space_group": "P4/mmm", "property": "orbital make-up of the electronic states", "method": {"name": "r²SCAN, with Löwdin's projections of the states", "program": "our DFT code", "known_error": "In our tests on 61 crystals, our DFT code and VASP agreed within 0.05 eV on a centre and 1 point on a share nine times in ten, but another choice of orbitals often changes a share by 10 to 60% of itself, and typically moves a centre by 0.1 eV, or by 0.3 for an early metal's d and 0.7 for a metal's p."}, "notes": ["Our DFT code projects the states on free atoms' orbitals, made orthogonal by Löwdin's method, and our own script averages over energy, so counts and shares are approximate.", "A shell's centre is the mean energy of the middle 80% of its filled states, over all its element's atoms, and its marks are the means around their 10% and 90% points. Its count includes its share of the bonds, so a formally empty shell has one too.", "Energies are from the Fermi level, and states are counted down to −12 eV, or −17 for Ti 3d. A shell may have gaps between its marks, so its centre is a mean and needn't be a level. Weight in a distant band can pull a mark far out, and the centre too.", "Densities of states are of both spins, and are converged to about 5%, except beside narrow peaks and in dips. Those at the Fermi level are averaged over about 0.1 eV, so beside a steep edge they take in its tail.", "The rest of the states lies in shells that aren't named, such as most elements' outer s, or in no orbital, as between the atoms. Most metals' empty p shells aren't projected on, so their neighbours' counts and shares take in part of that weight."], "values": {"filled_shells": {"Ti 3d": {"electrons_per_atom": 2.8, "centre_eV": -2.5, "lower_mark_eV": -4.9, "upper_mark_eV": -0.2}, "Pd 4d": {"electrons_per_atom": 9.5, "centre_eV": -3.59, "lower_mark_eV": -4.9, "upper_mark_eV": -2.3}}, "states_at_the_fermi_level_per_eV_per_atom": 0.7, "mean_states_per_eV_per_atom_in_ranges_from_the_fermi_level": {"−1.5 to 0 eV": 0.4, "−0.3 to 0 eV": 0.6, "0 to 0.3 eV": 0.76, "0 to 1.5 eV": 0.79}, "shares_at_the_fermi_level_percent": {"Ti 3d": 43, "Pd 4d": 21, "the rest": 36}, "states_at_the_fermi_level_per_eV_per_atom_of_its_element": {"Ti 3d": 1.81, "Pd 4d": 0.29}}, "structure": {"cell": {"a": 3.116, "c": 9.832}, "sites": [["Mg", "2g", 0, 0, 0.3342], ["Ti", "1a", 0, 0, 0], ["Pd", "1d", 0.5, 0.5, 0.5], ["Pd", "2h", 0.5, 0.5, 0.1549]], "relaxed_in": "r²SCAN", "starting_structure": "a calculated one from the Alexandria database"}, "ground_state": {"method": "r²SCAN", "program": "our DFT code", "energy_above_hull_meV_per_atom": 9, "magnetic_order": "none"}, "notes_on_the_results": {"notes": ["Within 1.5 eV of the Fermi level the density of states, per eV and atom and averaged over about 0.1 eV, is highest (0.98) at the upper end of that range. Within 1.5 eV of the Fermi level it is lowest (0.30) at −1.30 eV."]}, "run_times": {"this_property": ["Our DFT code, r²SCAN single point with density of states (6 atoms, 484 k-points, 3,087-point k-mesh for the density of states): 28 s on 4 vCPUs (AMD EPYC)."]}}